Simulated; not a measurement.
{"formula": "KNa2CuO2", "space_group": "I4mm", "property": "Raman spectrum", "method": {"name": "harmonic modes at Γ, from force constants, Born charges and Raman tensors by perturbation theory in r²SCAN, with Placzek's formula for a powder's areas at 532 nm and 300 K, off resonance", "program": "The DFT code, with our own scripts for the modes, their symmetries and their areas", "known_error": "In our tests on 40 insulators, half of 110 measured Raman lines were met within 1.4%, and nine in ten within 7%; the line of largest area was the one that is measured strongest in 8 of 10 crystals (whose spectra we took from memory), and no efficiency was set against a measured one."}, "notes": ["Strongest means of largest area. Widths aren't calculated, and a narrow line may stand taller.", "Only a few kinds of bond are examined in naming a mode's motion, so it may also stretch others.", "Copper's filled 3d levels lie too high in r²SCAN, which often makes the gap far too narrow, so the electrons' response may be several times too large.", "Stability away from Γ wasn't calculated.", "The remaining notes are on the crystal's structure and ground state.", "A real form can lie above another if it is made at high pressure or temperature. DFT can also misrank two forms, as r²SCAN puts rutile above anatase, and hcp Co above bcc.", "r²SCAN binds monovalent Cu in oxides too weakly against divalent Cu and the metal, by about 0.1 eV for each Cu atom in our test against measurement. So it makes Cu₂O unstable against CuO and Cu, though the real one is stable.", "r²SCAN puts Cu's and Ag's filled d levels too high, so such a compound's gap is typically 0.8 to 1.5 eV too narrow, and can close."], "caution": "Some of these results are doubtful; see the notes after them.", "structure": {"cell": {"a": 4.355, "c": 10.601}, "sites": [["K", "2a", 0, 0, 0], ["Na", "4b", 0, 0.5, 0.2035], ["Cu", "2a", 0, 0, 0.4288], ["O", "2a", 0, 0, 0.2606], ["O", "2a", 0, 0, 0.5978]], "relaxed_in": "r²SCAN", "starting_structure": "a calculated one from the Materials Project"}, "values": {"lines_allowed_by_symmetry": 10, "strongest_line_cm-1": 614, "strongest_line_percent_of_area": 50, "strongest_line_efficiency_1e-9_per_cm_per_sr": 43, "total_efficiency_1e-9_per_cm_per_sr": 86, "lines": [{"frequency_cm-1": 95, "symmetry": "E", "area_percent_of_strongest": 19, "kinetic_energy_and_motion": "K 60%, Na 25%"}, {"frequency_cm-1": 107, "symmetry": "A1", "area_percent_of_strongest": 2, "kinetic_energy_and_motion": "K 66%, Cu 23%"}, {"frequency_cm-1": 152, "symmetry": "E", "area_percent_of_strongest": 1, "kinetic_energy_and_motion": "Cu 48%, Na 35%"}, {"frequency_cm-1": 155, "symmetry": "B1", "area_percent_of_strongest": 12, "kinetic_energy_and_motion": "Na 100%"}, {"frequency_cm-1": 209, "symmetry": "E", "area_percent_of_strongest": 10, "kinetic_energy_and_motion": "O 62%, Na 30%; turns CuO₂ groups"}, {"frequency_cm-1": 218, "symmetry": "E", "area_percent_of_strongest": 17, "kinetic_energy_and_motion": "Na 42%, O 42%"}, {"frequency_cm-1": 222, "symmetry": "A1", "area_percent_of_strongest": 20, "kinetic_energy_and_motion": "Na 74%"}, {"frequency_cm-1": 387, "symmetry": "E", "area_percent_of_strongest": 5, "kinetic_energy_and_motion": "O 56%, Na 43%"}, {"frequency_cm-1": 614, "symmetry": "A1", "area_percent_of_strongest": 100, "kinetic_energy_and_motion": "O 95%; stretches Cu–O"}, {"frequency_cm-1": 627, "symmetry": "A1", "area_percent_of_strongest": 14, "kinetic_energy_and_motion": "O 73%, Cu 27%; stretches Cu–O antisymmetrically"}], "optical_modes_by_where_symmetry_allows_them": {"Raman": "B1", "Raman and infrared": "4A1 + 5E"}, "mean_electronic_permittivity": 3.15}, "ground_state": {"method": "r²SCAN", "program": "dft", "energy_above_hull_meV_per_atom": 7, "magnetic_order": "none"}, "notes_on_the_results": {"notes": ["In the vibration at 614 cm⁻¹, with the largest move of an atom taken as 0.1 Å, the first-order changes of length include +0.04 to +0.11 Å for Cu–O (1.78 to 1.79 Å long), −0.05 to −0.01 Å for Na–O (2.26 to 2.45 Å long, and changing most at 2.45) and −0.05 to +0.03 Å for K–O (2.76 to 3.25 Å long, and changing most at 2.76).", "For the three strongest lines, the sites with at least 15% of the kinetic energy are: O2 (77%) and O1 (18%) in the A1 line at 614 cm⁻¹; Na (74%) in the A1 line at 222 cm⁻¹; K (60%) and Na (25%) in the E line at 95 cm⁻¹. An element's sites are numbered in the structure's order.", "With a least direct gap of only 2.35 eV in r²SCAN, the Raman strengths are rough, and in our test a gap of 1.2 eV gave ZnO the wrong strongest line. They grow fast as a gap narrows, so any error in the gap shows in them, and a laser of 2.33 eV that is near the real gap, or above it, gives other strengths, by resonance.", "Polar modes are given at their transverse frequencies, with only the Raman area that is scattered within about 15 cm⁻¹ of those. Their longitudinal and oblique waves scatter at other frequencies, up to 712 cm⁻¹, and are left out of the lines, the total and the shares.", "The remaining notes are on the crystal's structure and ground state.", "The crystal lies 7 meV per atom above another structure of this formula, one from Alexandria in space group Pnnm."]}, "run_times": {"this_property": ["r²SCAN DFPT Γ-point phonons, permittivity and Born charges with their ground state (6 atoms, 147 k-points, further k-points of its own for the field's response): 41 s on 4 vCPUs (Intel Xeon).", "r²SCAN DFPT Raman tensors and χ⁽²⁾ with their ground state (6 atoms, 6×6×6 k-mesh, further k-points of its own for the field's response): 22 s on 16 vCPUs (AMD EPYC).", "Together these used 8.6 vCPU-minutes."]}}